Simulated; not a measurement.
{"formula": "AlSb", "space_group": "F-43m", "property": "a dopant's or impurity's charge states, levels and formation energy", "of": {"defect": "interstitial Co"}, "series": ["Guests between the atoms in AlSb (F-43m)", "Co between the atoms in different crystals"], "results": {"r²SCAN+rVV10": {"method": {"name": "r²SCAN+rVV10 supercell at one k-point, searched from several starting structures in PBEsol, corrected for its size, and set against HSE06's band edges, with the energies of the states that are stable or nearly so from a larger supercell of 128 atoms at four k-points", "program": "VASP 6.6.1 for the supercells and the alignment of the band edges, and our DFT code for the host's permittivities, gap in HSE06 and competing phases, with our own scripts for the search, the relaxations and the size correction", "known_error": "As it's run here, against 10 measured levels of interstitials (all in Si or Ge), this method was 0.08 eV off on average, or 7% of the gap (18% at worst), where guessing mid-gap is 27% off. Any that it didn't find in the gap (2) count as at its edge. That passed our mark. The tests of the method as it's run here weren't blind: the calculation, and our rules for which values count, were refined after results on those cases had been seen, though nothing was fitted to them. Formation energies were checked only for 8 interstitial 3d metals in Si, and were 0.43 eV (16%) from measured ones on average, and mostly too low.", "formation_energies": "They are VASP's, all lowered by 0.02 eV, which is our DFT code's difference from it on single points at a charge of +1, each with its own elements. That is because VASP's PAW files here are lighter."}, "values": {"host_band_gap_in_HSE06_eV": 1.76, "stable_charges": null, "transition_levels": [{"charges": "+1/0", "above_valence_band_eV": 1.21, "below_conduction_band_eV": 0.55}, {"charges": "0/-1", "above_valence_band_eV": null, "below_conduction_band_eV": null}, {"charges": "-1/-2", "above_valence_band_eV": null, "below_conduction_band_eV": null}], "formation_energy_with_fermi_level_at_valence_band_top_eV": {"+1": 1.44, "0": 2.64, "-1": null, "-2": 5.69, "-3": 7.81}, "formation_energy_with_fermi_level_in_mid_gap_eV": 2.31, "growth_for_these_energies": {"favours_the_defect": "most", "chemical_potentials_from_elements_at_0_K_eV": {"Co": -0.62}, "in_equilibrium_with": ["solid CoSb₃ from the Materials Project", "solid CoAl from the Materials Project"]}, "unpaired_electrons": {"+1": 2, "0": null, "-1": 0, "-2": 1}, "capture_of_a_carrier": {"check_of_the_relaxation_energy": {"method": "r²SCAN+rVV10 in VASP, on its own structures, corrected for each cell's size", "in_the_first_supercell_at_one_k_point_eV": 0.08, "in_128_atoms_with_four_k_points_eV": 0.08}, "charge_before": 0, "captures": "hole", "zero_phonon_line_eV": 1.21, "relaxation_energy_eV": 0.08, "mean_phonon_energy_meV": null, "huang_rhys_factor": null, "classical_barrier_to_nonradiative_capture_eV": null, "emission_peak_if_radiative_eV": 1.12, "emission_width_at_300_K_eV": 0.16}}, "bader_charges": {"method": "Bader's partition of r²SCAN+rVV10's density in our DFT code, on VASP's structures and spins, in units of e. They are usually much smaller than formal charges.", "by_the_cell's_charge": {"+1": {"guest": 0.13, "nearest_neighbours": [{"element": "Al", "count": 4, "mean_charge": 1.82, "in_the_perfect_crystal": 1.84}, {"element": "Sb", "count": 5, "mean_charge": -1.76, "in_the_perfect_crystal": -1.84}]}, "0": {"guest": -0.23, "nearest_neighbours": [{"element": "Al", "count": 4, "in_the_perfect_crystal": 1.84}, {"element": "Sb", "count": 6, "mean_charge": -1.78, "in_the_perfect_crystal": -1.84}]}, "−2": {"guest": -1.5, "nearest_neighbours": [{"element": "Al", "count": 4, "mean_charge": 1.82, "in_the_perfect_crystal": 1.84}, {"element": "Sb", "count": 3, "mean_charge": -1.71, "in_the_perfect_crystal": -1.84}]}}}, "second_code": {"method": "Our DFT code repeated the stable states in r²SCAN+rVV10 as single points on VASP's structures and spins, with its own PAW files and its own energies of the elements. It then searched each for a lower electronic state, with the spin free and the atoms held. The structures, the band edges, any change in a larger supercell and any hydrogen-like estimate are taken from the first calculation, so those aren't checked.", "levels_above_valence_band": {"(+1/0)": {"VASP_eV": 1.21, "dft_eV": 1.22, "difference_as_percent_of_the_gap": 0.8}}, "formation_energy_from_the_elements_in_mid_gap": {"VASP_eV": 1.72, "dft_eV": 1.7, "difference_as_percent": -1.2}, "search_by_charge": {"+1": "It found no state more than 0.05 eV lower.", "0": "It found no state more than 0.05 eV lower.", "−2": "It found no state more than 0.05 eV lower."}}}, "HSE06": {"method": {"name": "HSE06 supercell at one k-point, with the atoms relaxed from where r²SCAN+rVV10 left them after a search in PBEsol, and corrected for its size, with r²SCAN+rVV10's changes of energy in a larger supercell of 128 atoms at four k-points", "program": "Our DFT code, after the semilocal runs in VASP 6.6.1, with our own scripts for the search, the relaxations and the size correction", "known_error": "As it's run here, against 9 measured levels of interstitials (all in Si or Ge), this method was 0.13 eV off on average, or 12% of the gap (28% at worst), where guessing mid-gap is 26% off. Any that it didn't find in the gap (2) count as at its edge. That missed our pass mark, since it lacked over a fifth of the levels. It gave no value for 1 more. The tests of the method as it's run here weren't blind: the calculation, and our rules for which values count, were refined after results on those cases had been seen, though nothing was fitted to them."}, "values": {"host_band_gap_eV": 1.76, "stable_charges": [1, 0], "further_charges_may_be_stable": true, "transition_levels": [{"charges": "+1/0", "above_valence_band_eV": 1.29, "below_conduction_band_eV": 0.47}], "capture_of_a_carrier": {"check_of_the_relaxation_energy": {"method": "r²SCAN+rVV10 in VASP, on its own structures, corrected for each cell's size", "in_the_first_supercell_at_one_k_point_eV": 0.08, "in_128_atoms_with_four_k_points_eV": 0.08}, "charge_before": 0, "captures": "hole", "zero_phonon_line_eV": 1.29, "relaxation_energy_eV": 0.1, "mean_phonon_energy_meV": null, "huang_rhys_factor": null, "classical_barrier_to_nonradiative_capture_eV": null, "emission_peak_if_radiative_eV": 1.19, "emission_width_at_300_K_eV": 0.17}}}, "DD-RSH-CAM": {"method": {"name": "DD-RSH-CAM supercell at one k-point, with the atoms relaxed from where r²SCAN+rVV10 left them after a search in PBEsol, and corrected for its size, with r²SCAN+rVV10's changes of energy in a larger supercell of 128 atoms at four k-points", "program": "Our DFT code, after the semilocal runs in VASP 6.6.1, with our own scripts for the search, the relaxations and the size correction", "known_error": "As it's run here, against 9 measured levels of interstitials (all in Si or Ge), this method was 0.23 eV off on average, or 20% of the gap (54% at worst), and mostly too high, where guessing mid-gap is 26% off. Any that it didn't find in the gap (2) count as at its edge. That missed our pass mark, since it lacked over a fifth of the levels. It gave no value for 1 more. The tests of the method as it's run here weren't blind: the calculation, and our rules for which values count, were refined after results on those cases had been seen, though nothing was fitted to them."}, "values": {"host_band_gap_eV": 1.79, "stable_charges": [1, 0], "further_charges_may_be_stable": true, "transition_levels": [{"charges": "+1/0", "above_valence_band_eV": 1.36, "below_conduction_band_eV": 0.43}], "capture_of_a_carrier": {"check_of_the_relaxation_energy": {"method": "r²SCAN+rVV10 in VASP, on its own structures, corrected for each cell's size", "in_the_first_supercell_at_one_k_point_eV": 0.08, "in_128_atoms_with_four_k_points_eV": 0.08}, "charge_before": 0, "captures": "hole", "zero_phonon_line_eV": 1.36, "relaxation_energy_eV": 0.1, "mean_phonon_energy_meV": null, "huang_rhys_factor": null, "classical_barrier_to_nonradiative_capture_eV": null, "emission_peak_if_radiative_eV": 1.26, "emission_width_at_300_K_eV": 0.17}}}}, "formation_energy_from_the_elements_in_mid_gap": {"about": "The guest comes from its element at 0 K, and any atom that it replaces returns to its own, so no compound limits their chemical potentials. The Fermi level is in the middle of HSE06's gap, and each method has its own lowest charge there. The elements have r²SCAN's structures and magnetic orders in each method, but for weak moments and moves worth under 0.05 eV, and any change that r²SCAN found in a larger supercell is added in each. Unless it's noted otherwise, the r²SCAN and rev-vdW-DF2 values are VASP's, shifted by our DFT code's difference from it on single points in r²SCAN. The HSE06 value comes from the same code and supercells as its levels, with no dispersion forces. The rev-vdW-DF2 value comes from single points in VASP on r²SCAN's structures and spins, at each charge within 0.5 eV of the lowest in r²SCAN. HSE06's and rev-vdW-DF2's formation energies haven't been checked against measurements. HSE06's value rests on elemental Co, and a hybrid is poorly suited to a magnetic metal.", "r²SCAN+rVV10": {"program": "VASP, shifted towards our DFT code", "charge": 1, "energy_eV": 1.7}, "HSE06": {"program": "our DFT code", "charge": 1, "energy_eV": 0.95, "by_charge_with_fermi_level_at_valence_band_top_eV": {"+1": 0.07, "0": 1.36}}, "rev-vdW-DF2": {"program": "VASP, shifted towards our DFT code", "charge": 1, "energy_eV": 2.09}, "agreement": {"on_the_sign": "they agree", "spread_eV": 1.14, "spread_as_percent_of_the_mean_size": 72}}, "explaining_quantities": {"about": "These are for the first supercell, and the charges that came out stable, except those whose energy is only an estimate. Each functional relaxes from the last one's structure, and stops once it's predicted to gain under 8 meV more (16 in r²SCAN, after its first step), so distances may be a few hundredths of an Å off its own minimum, or still the last one's. One k-point can split bonds that should be equal, by as much as 6% for a soft centre in a narrow gap, and so a splitting of that size doesn't show a real distortion. A guest's move off its site may be false too. Orbitals are Kohn–Sham ones at the supercell's one k-point, which misses the band edges, and count from that functional's own valence-band top with no correction for the cell's charge, so they aren't transition levels. The nearest atoms needn't all be bonded.", "host_band_edges_on_r²SCAN+rVV10's_structure_with_the_mean_potentials_aligned": {"r²SCAN+rVV10": {"valence_band_top_eV": 0.0, "conduction_band_bottom_eV": 1.42}, "HSE06": {"valence_band_top_eV": -0.26, "conduction_band_bottom_eV": 1.49}}, "host_static_permittivity_in_r²SCAN_principal_values": [11.5, 11.5, 11.5], "r²SCAN+rVV10": {"moments_and_shares": "within VASP's atomic spheres", "by_charge": {"+1": {"is_settled": false, "no_atom_moved_in_this_functional": true, "nearest_atoms_Å": {"Al": [2.6, 2.66, 2.76, 2.77], "Sb": [2.98, 3.01, 3.02, 3.08, 3.1, 3.17]}, "largest_move_of_a_host_atom_Å": 0.04, "the_cell's_moment_μB": 2, "moment_on_the_guest_μB": 1.84, "highest_filled_orbital": {"eV": -0.15, "percent_on_the_guest": 2}, "lowest_empty_orbital": {"eV": 1.11, "percent_on_the_guest": 39}}, "0": {"is_settled": false, "nearest_atoms_Å": {"Al": [2.59, 2.61, 2.69, 2.69], "Sb": [3.05, 3.09, 3.09, 3.1, 3.1, 3.12]}, "largest_move_of_a_host_atom_Å": 0.04, "the_cell's_moment_μB": 3, "moment_on_the_guest_μB": 2.05, "highest_filled_orbital": {"eV": 1.0, "percent_on_the_guest": 40}, "lowest_empty_orbital": {"eV": 1.4, "percent_on_the_guest": 35}}, "-2": {"is_settled": false, "nearest_atoms_Å": {"Al": [2.31, 2.45, 2.46, 2.47], "Sb": [2.62, 2.63, 2.64]}, "largest_move_of_a_host_atom_Å": 1.63, "the_cell's_moment_μB": 1, "moment_on_the_guest_μB": 0.72, "highest_filled_orbital": {"eV": 0.69, "percent_on_the_guest": 40}, "lowest_empty_orbital": {"eV": 1.45, "percent_on_the_guest": 70}}}}, "HSE06": {"moments_and_shares": "Hirshfeld's and Voronoi's, in our DFT code", "by_charge": {"+1": {"nearest_atoms_Å": {"Al": [2.62, 2.69, 2.77, 2.78], "Sb": [3.0, 3.04, 3.04, 3.09, 3.11, 3.18]}, "largest_move_of_a_host_atom_Å": 0.05, "the_cell's_moment_μB": 2, "moment_on_the_guest_μB": 1.89, "highest_filled_orbital": {"eV": -0.19, "percent_on_the_guest": 1}, "lowest_empty_orbital": {"eV": 1.55, "percent_on_the_guest": 21}}, "0": {"nearest_atoms_Å": {"Al": [2.61, 2.63, 2.7, 2.7], "Sb": [3.06, 3.09, 3.09, 3.09, 3.1, 3.12]}, "largest_move_of_a_host_atom_Å": 0.02, "the_cell's_moment_μB": 3, "moment_on_the_guest_μB": 2.12, "highest_filled_orbital": {"eV": 1.22, "percent_on_the_guest": 21}, "lowest_empty_orbital": {"eV": 1.79, "percent_on_the_guest": 17}}}}, "DD-RSH-CAM": {"moments_and_shares": "Hirshfeld's and Voronoi's, in our DFT code", "by_charge": {"+1": {"nearest_atoms_Å": {"Al": [2.63, 2.7, 2.78, 2.79], "Sb": [3.01, 3.04, 3.05, 3.1, 3.12, 3.18]}, "largest_move_of_a_host_atom_Å": 0.06, "the_cell's_moment_μB": 2, "moment_on_the_guest_μB": 1.99, "highest_filled_orbital": {"eV": -0.19, "percent_on_the_guest": 0}, "lowest_empty_orbital": {"eV": 1.66, "percent_on_the_guest": 20}}, "0": {"nearest_atoms_Å": {"Al": [2.62, 2.64, 2.71, 2.72], "Sb": [3.06, 3.09, 3.09, 3.1, 3.1, 3.12]}, "largest_move_of_a_host_atom_Å": 0.03, "the_cell's_moment_μB": 3, "moment_on_the_guest_μB": 2.19, "highest_filled_orbital": {"eV": 1.25, "percent_on_the_guest": 20}, "lowest_empty_orbital": {"eV": 1.88, "percent_on_the_guest": 16}}}}}, "structure": {"host": {"relaxed_in": "r²SCAN+rVV10", "relaxed_by": "our DFT code", "cell": {"a": 6.158}, "sites": [["Al", "4a", 0, 0, 0], ["Sb", "4c", 0.25, 0.25, 0.25]], "starting_structure": "a measured one from the Crystallography Open Database"}, "defect_in_r²SCAN+rVV10": {"supercell_vectors_Å": [[9.237, 0.0, -9.237], [0.0, 9.237, -9.237], [9.237, 9.237, 0.0]], "the_16_nearest_atoms_from_the_guest_by_charge_Å": {"+1, not settled": [["Al", 1.52, 1.46, 1.52], ["Al", -1.57, 1.45, -1.59], ["Al", -1.58, -1.68, 1.52], ["Al", 1.52, -1.68, -1.6], ["Sb", -0.03, 2.98, -0.04], ["Sb", 3.01, -0.1, -0.05], ["Sb", -0.04, -0.11, 3.02], ["Sb", -3.07, -0.1, -0.03], ["Sb", -0.02, -0.11, -3.1], ["Sb", -0.03, -3.17, -0.04], ["Al", -1.59, 4.53, 1.51], ["Al", 1.52, 4.53, -1.59], ["Al", -1.59, 1.45, 4.57], ["Al", 4.57, 1.45, -1.6], ["Al", -4.63, 1.45, 1.51], ["Al", 4.57, -1.65, 1.51]], "0, not settled": [["Al", 1.51, 1.46, 1.51], ["Al", -1.53, 1.46, -1.53], ["Al", -1.54, -1.59, 1.53], ["Al", 1.53, -1.59, -1.55], ["Sb", -0.01, 3.05, -0.01], ["Sb", 3.09, -0.05, -0.03], ["Sb", -0.02, -0.05, 3.09], ["Sb", -3.1, -0.05, 0.01], ["Sb", 0.01, -0.04, -3.1], ["Sb", 0.0, -3.12, -0.01], ["Al", -1.55, 4.57, 1.54], ["Al", 1.54, 4.57, -1.56], ["Al", -1.56, 1.5, 4.63], ["Al", 4.63, 1.5, -1.56], ["Al", -4.64, 1.5, 1.54], ["Al", 1.55, 1.5, -4.64]], "-2, not settled": [["Al", 1.32, -1.34, -1.33], ["Al", 2.25, 0.69, 0.68], ["Al", -0.7, 0.72, -2.25], ["Al", -0.77, -2.22, 0.77], ["Sb", -2.43, -0.67, -0.71], ["Sb", 0.72, -0.68, 2.44], ["Sb", 0.72, 2.44, -0.71], ["Sb", 0.7, -3.86, -0.7], ["Sb", 0.79, -0.74, -3.89], ["Sb", 3.89, -0.79, -0.83], ["Sb", -2.34, 2.37, 2.35], ["Al", -0.8, 0.86, 3.93], ["Al", -3.93, 0.86, 0.82], ["Al", -0.81, 3.95, 0.82], ["Sb", 3.75, 2.31, 2.28], ["Sb", -2.3, 2.33, -3.76]]}}}, "notes": {"on all the methods": ["Charges from +3 to −3 were calculated, in a supercell of 54 atoms whose images lie 13.1 Å apart. There, at one mean-value k-point, away from Γ, VASP relaxed 123 defect structures with PBEsol, and then, with r²SCAN+rVV10, the best at each charge that the defect held. A relaxation stops, often at its first step in the second functional, once it is predicted to gain under 4 meV more in the first or 8 meV in the second (16 after its first step), and that gain is counted. One that runs out of steps may have up to 50 meV left. The size correction (after Kumagai and Oba) uses a static permittivity of 11.5. Of the structures in PBEsol, 72 began from random places, at charges of +2, +1, 0, −1, −2 and −3, and four of these came to no usable end. Where PBEsol left other forms near the best there, the lowest few were relaxed in r²SCAN+rVV10 too. Last, ten in PBEsol began from the best structure of a nearby charge. That stage found no clearly lower state that is counted. Afterwards the best structure was relaxed again in r²SCAN+rVV10 with another net moment: 2 μB at −1. Such starting structures were picked by the spins that a hybrid or a second code had found in a first pass, by close d orbitals, or by the next charge's new spin. That gave no clearly lower state that is counted. With 2 μB at −1 it is lower in the first supercell but higher in the larger one, and isn't counted.", "Only its likeliest places and some random ones were calculated, so a lower one may have been missed.", "A guest that takes a host atom's site, and leaves that atom between the others, can count as this defect too, but the search often misses such forms. The values aren't compared with those of the two as separate defects, which may cost less.", "Only the nearest neighbours are listed, so longer bonds may be left out.", "Every value leaves out spin–orbit coupling, which in r²SCAN+rVV10 narrows the host's gap by 0.21 eV (14%).", "The host was relaxed with its symmetry kept. On a coarser k-mesh that both codes took, VASP's gap with the supercell's PAW files differs from our DFT code's in HSE06 by +0.052 eV (+3.0%), and in DD-RSH-CAM by +0.204 eV (+11.4%). The conduction-band bottom is set by our DFT code's gap, so depths below it from VASP's cells would change by as much against VASP's own.", "DD-RSH-CAM's share of exact exchange comes from the electronic permittivity in r²SCAN, and wasn't made self-consistent. Fitted to the screening in the random-phase approximation on r²SCAN's bands, its inverse range is 1.14 Å⁻¹.", "The search can still miss a lower structure. In 91 settled defects of a random sample, twelve further random starting structures at each charge that they held lowered the least energy at some Fermi level by over 0.1 eV in 11, in r²SCAN's first supercell. The median of those falls was 0.4 eV (17% of the gap), and the largest 1.9 eV. Counting unstable charges too, 27 of 424 states fell by over 0.1 eV. This record's values include no such further random structures.", "To scale any error here, 0.1 eV is 5.7% of this crystal's gap in HSE06. The tests and other runs of ours that the methods' notes cite mostly used earlier builds of the programs."], "on r²SCAN+rVV10": ["At a charge of −1, HSE06's search found another spin lower, by up to 0.58 eV. That may not have been run or counted in r²SCAN, so its energy there may be too high, and a level wrong or missing.", "Aligned by the mean electrostatic potential, HSE06's valence-band top lies 0.26 eV below r²SCAN+rVV10's, and its conduction-band bottom 0.07 eV above r²SCAN+rVV10's, whose gap is 1.42 eV with the supercell's settings. Unless it is said below, a deep level stays put while those edges move, so its depth changes by that edge's shift.", "With r²SCAN+rVV10, VASP also relaxed the states that are stable or nearly so in a larger supercell, of 128 atoms whose images lie 17.4 Å apart, and corrected them likewise. That changed their energies by −0.03 eV at +1, −0.01 eV at 0, +0.01 eV at −1 and −0.05 eV at −2. In that cell they and the perfect crystal were last relaxed with four k-points in place of one, which by itself changed their energies by up to 0.06 eV. The results include those changes, while the structures and the relaxation that follows a capture are the first cell's. Any other charge takes the change of the nearest one that was repeated. Counting from the valence-band top, the first cell alone gave (+1/0) at 1.19 eV; (0/−2) at 1.54 eV. Not all of that is settled.", "At a charge of +1, with two unpaired electrons and 95% of the atoms' spin on one Co, it has 4 Al at 2.60 to 2.77 Å and 5 Sb at 2.98 to 3.10 Å. At a charge of 0, with three unpaired electrons and 88% of the atoms' spin on one Co, it has 4 Al at 2.59 to 2.69 Å and 6 Sb at 3.05 to 3.12 Å. At a charge of −2, with one unpaired electron and 90% of the atoms' spin on one Co, it has 4 Al at 2.31 to 2.47 Å and 3 Sb at 2.63 Å, and one Al atom has moved 1.6 Å towards it.", "From its element at 0 K, whatever else that would form, it costs 0.62 eV less.", "At a charge of 0 the defect can capture a hole from the valence-band top, which frees 1.21 eV. The atoms then move, by 1.7 amu^½ Å in mass-weighted distance, and give 0.08 eV to phonons, so the emission peaks at 1.12 eV. Of that relaxation, 0.02 eV is the correction for the cell's size, mostly for the ions' polarisation beyond it. The motion and its forces are only those within the cell. They relax too little within the cell for the phonons' energy to be told from noise, but by a classical estimate the band is 0.16 eV wide at half its height at 300 K. As it came, that energy is 36 meV, for a Huang–Rhys factor of 2.3, which is only for information. The two states' parabolas cross 3.8 eV up, which is the classical barrier to capture without light. Any error in HSE06's gap passes into these energies. This isn't the light of a transition within Co's own d or f shells, which wasn't calculated. With so little relaxation the barrier can't be told from noise either. In our tests of an earlier version of this method in GaN, emission peaks were 0.15 to 0.9 eV too low, or 4 to 26% of its gap.", "At a charge of −3 at least one starting structure didn't settle, or moved atoms too far out for this cell, and is left out. Where Co has a partly filled d or f shell, its levels are less sure, since r²SCAN misplaces such a shell. The spin isn't settled, since in the first supercell, with one unpaired electron the charge of 0 lies only about 0.14 eV higher than with three.", "The closed shell at a charge of −1 came out unstable beside a stable open one, from whose structure it may not have been started. So a lower form or spin of it may have been missed, and its energy and levels aren't settled.", "These numbers aren't settled, and are only for information. The charges that came out stable are +1, 0 and −2. With the Fermi level at the valence-band top, the formation energy came out at 4.32 eV at a charge of −1. Counted from the valence-band top, the runs put the level (0/−2) at 1.52 eV.", "Its structure at a charge of −1 isn't described here, and may differ by bonds that are broken or made.", "The chemical potentials rest on energies at 0 K in r²SCAN+rVV10, by our DFT code, of the elements, the host and any competing phases, each relaxed within its symmetry and searched for lower magnetic states in small cells. Those phases were picked from lists of known and predicted crystals by earlier calculations and learned potentials' estimates, so one may have been missed. Unmeasured cells that seem to be only the host with a little of the guest weren't counted."], "on HSE06": ["Our DFT code then relaxed the perfect cell and eight of the defect's structures in HSE06, on the same lattice but without dispersion forces. The perfect cell's atoms hardly moved. The valence-band top is the perfect cell's highest level, moved by HSE06's step from its k-point to the true top, and the gap of 1.8 eV is HSE06's by our DFT code.", "The study in r²SCAN has these doubts. The closed shell at a charge of −1 came out unstable beside a stable open one, from whose structure it may not have been started. So a lower form or spin of it may have been missed, and its energy and levels aren't settled. The hybrid started only from its structures, so a level beside a charge of −1 isn't settled here either.", "At each structure's end our DFT code searched for a lower electronic state, with the net spin free. The atoms were held in that search, so it can miss a state that is lower only once they have moved. At a charge of −1 the state that counts is that search's, with two unpaired electrons, and lies 0.58 eV below the state with no net spin from which the search began, which is part of its gain on relaxing.", "With r²SCAN+rVV10, VASP also relaxed the states that are stable or nearly so in a larger supercell, of 128 atoms whose images lie 17.4 Å apart, and corrected them likewise. That changed their energies by −0.03 eV at +1, −0.01 eV at 0, +0.01 eV at −1 and −0.05 eV at −2. In that cell they and the perfect crystal were last relaxed with four k-points in place of one, which by itself changed their energies by up to 0.06 eV. HSE06 wasn't run in that cell, and its energies at those charges are given the same changes. Any other charge takes the change of the nearest one that was repeated.", "As the Fermi level rises through the gap, the defect's charge goes from +1 to 0. (+1/0) lies 1.29 eV above the valence-band top and 0.47 eV below the conduction-band bottom. No negative state was found to be stable in the gap (though the crossing (0/−2) lies only 0.03 eV inside the conduction band).", "Counting from the valence-band top, the study from r²SCAN+rVV10's energies, in the same gap, has (+1/0) at 1.21 eV; (0/−2) at 1.52 eV. Not all of that study's levels are settled.", "At a charge of +1, with two unpaired electrons and 94% of the atoms' spin on one Co, it has 4 Al at 2.62 to 2.78 Å and 6 Sb at 3.00 to 3.18 Å. At a charge of 0, with three unpaired electrons and 71% of the atoms' spin on one Co, it has 4 Al at 2.61 to 2.70 Å and 6 Sb at 3.06 to 3.12 Å.", "At a charge of −3 it can rearrange, but the best such structure that was found misses being stable by 0.71 eV where it comes nearest: it has 4 Al at 2.23 to 2.38 Å and 3 Sb at 2.61 to 2.68 Å, and one Al atom has moved 1.6 Å towards it.", "The defect's own relaxation in HSE06 gained 0.03 eV at +2, 0.02 eV at +1, 0.01 eV at 0, 0.58 eV at −1, 0.03 eV at −2 and 0.01 eV at −3.", "At a charge of 0 the defect can capture a hole from the valence-band top, which frees 1.29 eV. The atoms then move, by 1.4 amu^½ Å in mass-weighted distance, and give 0.10 eV to phonons, so the emission peaks at 1.19 eV. Of that relaxation, 0.03 eV is the correction for the cell's size, mostly for the ions' polarisation beyond it. The motion and its forces are only those within the cell. They relax too little within the cell for the phonons' energy to be told from noise, but by a classical estimate the band is 0.17 eV wide at half its height at 300 K. As it came, that energy is 36 meV, for a Huang–Rhys factor of 2.8, which is only for information. The two states' parabolas cross 3.5 eV up, which is the classical barrier to capture without light. Any error in HSE06's gap passes into these energies. This isn't the light of a transition within Co's own d or f shells, which wasn't calculated. With so little relaxation the barrier can't be told from noise either. This hybrid's light, as it's calculated here, wasn't checked against measurement.", "At a charge of −3 at least one starting structure didn't settle, or moved atoms too far out for this cell, and is left out. Where Co has a partly filled d or f shell, its levels are less sure, since its starting structures and spins come from semilocal functionals, and a hybrid too can misplace such a shell."], "on DD-RSH-CAM": ["Our DFT code then relaxed the perfect cell and eight of the defect's structures in DD-RSH-CAM, on the same lattice but without dispersion forces. The perfect cell's atoms hardly moved. The valence-band top is the perfect cell's highest level, moved by DD-RSH-CAM's step from its k-point to the true top, and the gap of 1.8 eV is DD-RSH-CAM's by our DFT code. DD-RSH-CAM's share of exact exchange falls from 100% at short range to 10% at long range, which is the inverse of the crystal's electronic permittivity, and is half way between at 0.4 Å.", "The study in r²SCAN has these doubts. The closed shell at a charge of −1 came out unstable beside a stable open one, from whose structure it may not have been started. So a lower form or spin of it may have been missed, and its energy and levels aren't settled. The hybrid started only from its structures, so a level beside a charge of −1 isn't settled here either.", "At each structure's end our DFT code searched for a lower electronic state, with the net spin free. The atoms were held in that search, so it can miss a state that is lower only once they have moved. At a charge of −1 the state that counts is that search's, with two unpaired electrons, and lies 1.92 eV below the state with no net spin from which the search began, which is part of its gain on relaxing. At a charge of −3 the state that counts is that search's, with opposed moments and no net spin, and lies 1.51 eV below the state with no net spin from which the search began, which is part of its gain on relaxing.", "With r²SCAN+rVV10, VASP also relaxed the states that are stable or nearly so in a larger supercell, of 128 atoms whose images lie 17.4 Å apart, and corrected them likewise. That changed their energies by −0.03 eV at +1, −0.01 eV at 0, +0.01 eV at −1 and −0.05 eV at −2. In that cell they and the perfect crystal were last relaxed with four k-points in place of one, which by itself changed their energies by up to 0.06 eV. DD-RSH-CAM wasn't run in that cell, and its energies at those charges are given the same changes. Any other charge takes the change of the nearest one that was repeated.", "As the Fermi level rises through the gap, the defect's charge goes from +1 to 0. (+1/0) lies 1.36 eV above the valence-band top and 0.43 eV below the conduction-band bottom. No negative state was found to be stable in the gap (though the crossing (0/−1) lies only 0.47 eV inside the conduction band).", "Counting from the valence-band top, the study from r²SCAN+rVV10's energies, in HSE06's gap of 1.8 eV, has (+1/0) at 1.21 eV; (0/−2) at 1.52 eV. That puts (+1/0) 0.55 eV and (0/−2) 0.23 eV below HSE06's conduction-band bottom. Not all of that study's levels are settled.", "At a charge of +1, with two unpaired electrons and 97% of the atoms' spin on one Co, it has 4 Al at 2.63 to 2.79 Å and 6 Sb at 3.01 to 3.18 Å. At a charge of 0, with three unpaired electrons and 73% of the atoms' spin on one Co, it has 4 Al at 2.62 to 2.72 Å and 6 Sb at 3.06 to 3.12 Å.", "The defect's own relaxation in DD-RSH-CAM gained 0.23 eV at +2, 0.04 eV at +1, 0.03 eV at 0, 2.11 eV at −1, 0.22 eV at −2 and 1.55 eV at −3.", "At a charge of 0 the defect can capture a hole from the valence-band top, which frees 1.36 eV. The atoms then move, by 1.3 amu^½ Å in mass-weighted distance, and give 0.10 eV to phonons, so the emission peaks at 1.26 eV. Of that relaxation, 0.03 eV is the correction for the cell's size, mostly for the ions' polarisation beyond it. The motion and its forces are only those within the cell. They relax too little within the cell for the phonons' energy to be told from noise, but by a classical estimate the band is 0.17 eV wide at half its height at 300 K. As it came, that energy is 37 meV, for a Huang–Rhys factor of 2.7, which is only for information. The two states' parabolas cross 3.9 eV up, which is the classical barrier to capture without light. Any error in DD-RSH-CAM's gap passes into these energies. This isn't the light of a transition within Co's own d or f shells, which wasn't calculated. With so little relaxation the barrier can't be told from noise either. This hybrid's light, as it's calculated here, wasn't checked against measurement.", "At a charge of −3 at least one starting structure didn't settle, or moved atoms too far out for this cell, and is left out. Where Co has a partly filled d or f shell, its levels are less sure, since its starting structures and spins come from semilocal functionals, and a hybrid too can misplace such a shell."]}, "run_times": ["HSE06 single point, with a search for lower states, in our DFT code, 2 runs (54 to 55 atoms): 14 to 16 s each on one H200.", "HSE06 relaxation, with a search for lower states, in our DFT code, 9 runs (54 to 55 atoms): 9 to 32 s each on one H200.", "HSE06 band edges of the host in our DFT code (2 atoms): 7 s on 16 vCPUs (AMD EPYC).", "DD-RSH-CAM single point, with a search for lower states, in our DFT code, 2 runs (54 to 55 atoms): 20 to 35 s each on one H200.", "DD-RSH-CAM relaxation, with a search for lower states, in our DFT code, 9 runs (54 to 55 atoms): 15 to 169 s each on one H200.", "DD-RSH-CAM band edges of the host in our DFT code (2 atoms): 8 s on 16 vCPUs (AMD EPYC).", "HSE06 single point of a reference in our DFT code (2 atoms): 239 s on 8 vCPUs (AMD EPYC).", "r²SCAN+rVV10 single point, with a search for lower states, in our DFT code, 4 runs (54 to 55 atoms): 75 to 113 s each on 8 vCPUs (AMD EPYC, Intel Xeon).", "r²SCAN+rVV10 single point of a reference in our DFT code (2 atoms): 22 s on 8 vCPUs (AMD EPYC)."]}